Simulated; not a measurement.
{"formula": "MgInGaSe4", "space_group": "I-4", "property": "spin–orbit splittings at the band edges", "method": {"name": "r²SCAN with spin–orbit coupling", "program": "dft", "known_error": "In our tests on 11 semiconductors with no atom heavier than tellurium, r²SCAN's split-off energies were typically 5% under the measured ones (in Carrier and Wei, arXiv:cond-mat/0403409), while its gaps are usually too narrow, and its spin splittings have had only one test against measurement (Sakano et al., arXiv:1205.3005)."}, "notes": ["The bands, and so the gap, were made self-consistent with spin–orbit coupling, with no atom moved.", "The remaining notes are on the crystal's structure and ground state.", "The gap in r²SCAN+rVV10 is typically 20 to 30% too narrow, by our tests."], "values": {"r²SCAN_gap_without_the_coupling_eV": 2.1, "r²SCAN_gap_with_the_coupling_eV": 1.98, "valence_top_at": "Γ", "conduction_bottom_at": "Γ", "valence_split_off_energy_eV": 0.36, "valence_spin_splitting_meV": 0, "valence_spin_splitting_coefficient_α_eV_Å": 0.06, "conduction_spin_splitting_meV": 0, "conduction_spin_splitting_coefficient_α_eV_Å": 0.05}, "structure": {"cell": {"a": 5.708, "c": 11.333}, "sites": [["Mg", "2a", 0, 0, 0], ["In", "2c", 0, 0.5, 0.25], ["Ga", "2b", 0, 0, 0.5], ["Se", "8g", 0.2142, 0.2604, 0.629]], "relaxed_in": "r²SCAN+rVV10", "starting_structure": "a calculated one, made by putting other elements into a structure from the Materials Project or the Crystallography Open Database and relaxing it with the learned potential PET-OMat"}, "ground_state": {"method": "r²SCAN+rVV10", "program": "dft", "energy_above_hull_meV_per_atom": 6, "magnetic_order": "none"}, "notes_on_the_results": {"notes": ["Without the coupling, the valence edge at Γ has three levels within 14 meV. With it, the second pair of levels there lies 8.5 meV lower than the first, and the third 368 meV lower. That fits one threefold level which the crystal field has split, with a split-off energy of 364 meV, though the levels' orbitals weren't examined.", "Without the coupling, the conduction edge isn't a threefold level that lies clear of the other bands, so it gets no split-off energy.", "Spins at the valence edge: the band's two branches lie within 1 meV of each other. Near Γ they part by 2αk, with a linear coefficient α of 0.06 eV Å across [0 0 1] and next to nothing along it. The two branches carry next to no spin. What they have is about 1% of a full spin, and its share on one axis, 50%, doesn't count.", "Spins at the conduction edge: the band's two branches lie within 1 meV of each other. Near Γ they part by 2αk, with a linear coefficient α of 0.05 eV Å across [0 0 1] and next to nothing along it. The spins turn the opposite way to k as k goes round the point, in Dresselhaus's pattern. Their component along any one axis makes up at most 50% of their squared length, with each direction of k weighted by its splitting squared. Rashba's pattern makes up 0% of the spins' squared length, with the same weights."]}, "run_times": {"this_property": ["r²SCAN single point, 2 runs (7 atoms): 11 s (4×4×4 k-mesh) and 11 s (200 k-points) on 4 vCPUs (AMD EPYC).", "r²SCAN single point with band energies, 2 runs (7 atoms, 4×4×4 k-mesh): 8 s (bands at 3 k-points) and 23 s (bands at 62 k-points) on 4 vCPUs (AMD EPYC).", "r²SCAN+SOC single point with band energies (7 atoms, 4×4×4 k-mesh, with a search for the band edges over many further k-points): 24 s on 16 vCPUs (AMD EPYC).", "Together these used 9.9 vCPU-minutes."]}}